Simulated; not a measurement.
{"formula": "Sr3W2N6", "space_group": "I4/mmm", "property": "surface energy and work function", "of": {"face": "(1 0 3)", "termination": "Sr, with 2 N at 0.69 Å beneath it as cut"}, "method": {"name": "r²SCAN on a slab", "program": "dft", "known_error": "In our r²SCAN tests, work functions were 0.2 eV too low on average and up to 0.7 (37 faces of 16 crystals), and five elements' mean surface energies within 21% of measurement; compounds' are untested."}, "notes": ["The surface stress is rough: in our test on one face of a metal, it went from 0.8 to 1.9 N/m with the mesh and the thickness.", "The cut breaks 25.3 Sr–N (2.67 to 2.83 Å) and 4.2 W–N (2.01 Å) bonds per nm², for the two new faces together.", "The slab is bare and stoichiometric. A learned potential (PET-OMat) chose its cut and starting positions, from which r²SCAN relaxed it, with its middle held. A reconstruction may have been missed, and no other thickness was tried.", "The values leave out spin–orbit coupling."], "values": {"surface_energy_J_per_m2": 1.58, "work_function_eV": 2.4, "tensile_surface_stress_averaged_over_directions_N_per_m": 2.2, "outer_atoms_move_out_from_slab_middle_A": {"Sr": -0.16}}, "structure": {"cell": {"a": 3.948, "c": 20.959}, "sites": [["Sr", "2a", 0, 0, 0], ["Sr", "4e", 0, 0, 0.1828], ["W", "4e", 0, 0, 0.3955], ["N", "4e", 0, 0, 0.3091], ["N", "8g", 0, 0.5, 0.0861]], "relaxed_in": "r²SCAN", "starting_structure": "a guess, made by putting other elements into another crystal's structure, and relaxing or resizing it with learned potentials", "slab": {"atoms": 33, "thickness_A": 10.3, "surface_cell": {"a": 3.95, "b": 12.2, "gamma": 99.3}}}, "ground_state": {"method": "r²SCAN", "program": "dft", "energy_above_hull_meV_per_atom": 0, "magnetic_order": "none"}, "notes_on_the_results": {"notes": ["The remaining notes are on the crystal's structure and ground state.", "The crystal's relaxation began in space group Fmm2 with 11 atoms in the primitive cell, and ended within 0.03 Å of the higher symmetry of space group I4/mmm."]}, "run_times": {"this_property": ["The learned potential PET-OMat, first guess at the structure, which DFT may not use (11 atoms): 7 s on 4 vCPUs (AMD EPYC).", "The learned potential PET-OMat, screening and relaxations of candidate slabs, 3 runs (at most 112 atoms): from 87 s (1 face) to 5.7 min (13 faces) on 16 vCPUs (AMD EPYC), summing to 8.9 min.", "r²SCAN relaxation in a fixed cell, 3 runs (cell with vacuum): from 18 s (11 atoms, 100 k-points, 5 steps) to 2.1 min (33 atoms, 40 k-points, 7 steps) on 16 vCPUs (Intel Xeon), summing to 3.9 min.", "r²SCAN single point (11 atoms, 196 k-points, cell with vacuum): 48 s on 4 vCPUs (Intel Xeon).", "r²SCAN single point, 5 runs: from 15 s (11 atoms, 1,372 k-points) to 1.8 min (33 atoms, 70 k-points, cell with vacuum) on 16 vCPUs, summing to 5.2 min.", "r²SCAN single point with band energies (33 atoms, 70 k-points, bands at 26 k-points, cell with vacuum): 55 s on 16 vCPUs (AMD EPYC).", "Together these used 5.1 vCPU-hours.", "These runs were for 3 cuts of its faces together."]}}